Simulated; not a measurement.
{"molecule": "TiF2(OH)2", "what": "The cross section and rate for the ionisation of difluorodihydroxotitanium by electrons, with its polarisability, in the gas", "formula": "H2F2O2Ti", "ligands": {"OH": "hydroxo"}, "about": "Each species is calculated as one molecule in vacuum, in its lowest form found. Molecules are chosen to fill series, and some have never been made.", "series": ["The ions of MF2(OH)2, in the gas", "The ions of Ti(OH)2X2, in the gas", "The ions of TiF2X2, in the gas", "The ions of TiFₙ(OH)2, in the gas", "The ions of TiF₄₋ₙ(OH)ₙ, in the gas", "The ions of TiF2(OH)ₙ, in the gas"], "method": {"structure": "The lowest form found of the neutral, a singlet, from starts that the learned potential OrbMol-v2 proposed. It was relaxed in ωB97X-D3(BJ), in PySCF.", "cross_section": "The binary-encounter-Bethe (BEB) model of Kim and Rudd (Phys. Rev. A 50, 3954), a formula with no fitted constant, on the binding and kinetic energies of Hartree–Fock orbitals from PySCF 2.15.1. Those are in def2-TZVP. The level with the largest share (98%) of the orbital that ωB97X-D3(BJ)'s ion lacks is moved to ωB97M-V's vertical ionisation energy, as is any that lies above that, and the others keep Hartree–Fock's energies, which are often too deep. The rates depend strongly on those levels, so they're rougher than the peak. It's the total over all the ions that a collision gives, but leaves out excitation followed by autoionisation. Orbitals of like energies are listed together. Atoms beyond Ne have that basis uncontracted, and SBKJC core potentials, after Huo and Kim (Chem. Phys. Lett. 319, 576). Ionisation from those cores is left out.", "on_G₀W₀'s_levels": "The same sum, on ωB97X-D3(BJ)'s orbitals in that basis, with their binding energies from PySCF's G₀W₀ (density-fitted, by analytic continuation), and with no level moved. Each estimates a band of the photoelectron spectrum, without spin–orbit coupling, though beyond about 20 eV a real band often breaks up into satellites. Levels that DFT puts deeper than 40 eV only keep DFT's energies, and are marked so. A level's make-up is Löwdin's, in the free atoms' orbitals.", "dipole_and_polarisability": "ωB97M-V without its VV10 term, in PySCF, with all electrons in x2c-TZVPPall and diffuse functions. The polarisability is the electronic part alone, from the dipole in small static fields."}, "checks_against_measurements": ["On 1 measured peak cross section of a transition metal's compound, BEB on Hartree–Fock's levels is off by 0.30 Å² (2.0%), but that is too few to judge. BEB on G₀W₀'s levels is off by 9.7%.", "The rates, and the cross sections away from the peak, aren't checked.", "On 23 measured first photoelectron bands of transition metals' compounds (mostly closed shells), G₀W₀ is off by a mean of 0.25 eV (2.6%) and at most 0.7 eV, which passes the limit of 5% that was set beforehand. Their deeper levels aren't checked.", "On 16 measured polarisabilities (of hydrides, halides, three metallocenes and OsO4), ωB97M-V is off by a mean of 0.31 Å³ (3.6%), which passes the limit of 6% that was set beforehand, as do its trends. It had no case like this one, so this counts as unchecked."], "vertical_ionisation_energy_eV": {"ωB97M-V": 12.52, "PBE0-D3(BJ)": 12.22, "r²SCAN-D4": 11.9, "B2GP-PLYP-D3(BJ)": 12.52, "CCSD(T)": 12.58}, "Hartree–Fock_orbitals_[binding_eV,kinetic_eV,electrons]": [[14.5, 61.8, 4, "moved to the ionisation energy"], [14.9, 61.5, 2], [15.4, 60.7, 2], [17.1, 83.0, 2], [17.7, 79.1, 6], [18.3, 84.4, 4], [19.5, 57.2, 4], [36.2, 75.7, 4], [41.9, 107.6, 4], [54.7, 66.2, 6], [84.9, 37.7, 2], [560.1, 794.4, 4], [715.0, 1013.4, 4]], "BEB_cross_section_Å²": {"15 eV": 0.261, "20 eV": 1.34, "30 eV": 3.9, "50 eV": 6.53, "70 eV": 7.65, "100 eV": 8.16, "200 eV": 7.41, "500 eV": 4.85, "1000 eV": 3.08}, "its_peak": {"eV": 109, "Å²": 8.18}, "BEB_rate_coefficient_for_Maxwellian_electrons_m³_per_s": {"kT = 2 eV": {"value": 4e-17, "with_the_methods'_highest_and_lowest_ionisation_energies": [3.9e-17, 5.5e-17]}, "kT = 3 eV": {"value": 5.2e-16, "with_the_methods'_highest_and_lowest_ionisation_energies": [5.2e-16, 6.3e-16]}, "kT = 5 eV": {"value": 5.1e-15, "with_the_methods'_highest_and_lowest_ionisation_energies": [5.1e-15, 5.7e-15]}, "kT = 10 eV": {"value": 3.7e-14, "with_the_methods'_highest_and_lowest_ionisation_energies": [3.7e-14, 3.9e-14]}}, "on_G₀W₀'s_levels": {"G₀W₀_levels_[binding_eV,kinetic_eV,electrons,make-up]": [[12.7, 65.8, 4, "85% O 2p"], [13.1, 65.7, 2, "82% O 2p"], [13.5, 63.9, 2, "79% O 2p"], [14.6, 84.1, 2, "94% F 2p"], [15.2, 79.5, 6, "82% F 2p"], [15.7, 85.6, 4, "82% F 2p"], [17.7, 60.0, 4, "69% O 2p"], [31.2, 76.5, 4, "74% O 2s"], [35.7, 109.3, 4, "90% F 2s"], [46.6, 64.9, 6, "95% Ti 3p", "DFT's"], [71.7, 37.0, 2, "97% Ti 3s", "DFT's"], [523.6, 793.8, 4, "100% O 1s", "DFT's"], [673.4, 1012.9, 4, "100% F 1s", "DFT's"]], "BEB_cross_section_Å²": {"15 eV": 0.376, "20 eV": 2.11, "30 eV": 5.0, "50 eV": 7.95, "70 eV": 9.16, "100 eV": 9.64, "200 eV": 8.62, "500 eV": 5.58, "1000 eV": 3.52}, "its_peak": {"eV": 104, "Å²": 9.65}, "BEB_rate_coefficient_for_Maxwellian_electrons_m³_per_s": {"kT = 2 eV": 5.9e-17, "kT = 3 eV": 7.8e-16, "kT = 5 eV": 7.2e-15, "kT = 10 eV": 4.8e-14}, "agreement": "Its first level, at 12.70 eV, is 1% above ωB97M-V's vertical ionisation energy. Its peak is 18% above that on Hartree–Fock's levels, and its rate at kT = 3 eV is 48% above theirs."}, "in_ωB97M-V": {"dipole_moment_D": 3.2, "mean_polarisability_Å³": 6.41}, "atoms_in_ωB97X-D3(BJ)_Å": "Ti 0.000 0.000 0.000; F -0.046 -1.228 -1.267; F 0.628 1.501 -0.677; O -1.640 0.274 0.624; H -2.285 0.979 0.694; O 1.066 -0.548 1.318; H 0.932 -0.762 2.243", "run_times": ["ωB97X-D3(BJ) relaxations of a neutral species, with its vibrations, and its single points in four functionals and with spin–orbit coupling, and its ions at that structure, its Hartree–Fock orbitals and its dipole in small fields, in PySCF (7 atoms): 652 s on 4 vCPUs (AMD EPYC).", "ωB97X-D3(BJ) single points of a neutral and its cation, with the neutral's Hartree–Fock orbitals and G0W0 levels, in PySCF (7 atoms): 54 s on 4 vCPUs (Intel Xeon)."]}